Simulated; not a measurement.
{"formula": "CaYRh6B4", "space_group": "Pmmm", "property": "electric field gradients and quadrupole couplings", "method": {"name": "r²SCAN", "program": "dft", "known_error": "In our tests on 74 crystals, none a known magnet or with a U, 83 quadrupole couplings lay typically 10% from the measured ones, but small ones can be far off, and in four salts with nearly degenerate d orbitals Fe's Mössbauer splittings were mostly 1.6 to 3 times too large."}, "notes": ["The gradients are for atoms at rest. Vzz is the tensor's principal value of largest size. A coupling is the size of eQVzz/h, for the isotope's tabulated quadrupole moment Q (Stone, IAEA, INDC(NDS)-0833, 2021). A site's number counts its element's sites in the structure's order.", "The gradients are those of the magnetic state, whose order, uneven filling of the orbitals or slight distortion can give a site a gradient or an asymmetry that the structure's symmetry forbids. Where it makes a site's atoms differ, the largest is given. An NQR line leaves out the hyperfine field of that order, which would split it."], "caution": "Some of these results are doubtful; see the notes after them.", "structure": {"cell": {"a": 2.941, "b": 5.541, "c": 9.598}, "sites": [["Ca", "1a", 0, 0, 0], ["Y", "1g", 0, 0.5, 0.5], ["Rh", "1d", 0.5, 0, 0.5], ["Rh", "1f", 0.5, 0.5, 0], ["Rh", "4v", 0.5, 0.2522, 0.2529], ["B", "2q", 0, 0, 0.3322], ["B", "2r", 0, 0.5, 0.1655]], "relaxed_in": "r²SCAN", "starting_structure": "a calculated one, made by putting other elements into a structure from the Materials Project or the Crystallography Open Database and relaxing it with the learned potential PET-OMat"}, "values": {"sites": {"Ca": {"Vzz_1e21_V_per_m2": 5.11, "asymmetry": 0.08, "isotope": "43Ca", "quadrupole_coupling_size_MHz": 5.05, "highest_NQR_line_MHz": 1.08}, "Y": {"Vzz_1e21_V_per_m2": 11.8, "asymmetry": 0.08}, "Rh1": {"Vzz_1e21_V_per_m2": 4.56, "asymmetry": 0.31}, "Rh2": {"Vzz_1e21_V_per_m2": 1.89, "asymmetry": 0.4}, "Rh3": {"Vzz_1e21_V_per_m2": 3.35, "asymmetry": 0.38}, "B1": {"Vzz_1e21_V_per_m2": -0.08, "asymmetry": 0.21, "Vzz_axis": "along b", "isotope": "11B", "quadrupole_coupling_size_MHz": 0.076, "highest_NQR_line_MHz": 0.038}, "B2": {"Vzz_1e21_V_per_m2": -0.11, "asymmetry": 0.86, "Vzz_axis": "along c", "isotope": "11B", "quadrupole_coupling_size_MHz": 0.112, "highest_NQR_line_MHz": 0.062}}}, "ground_state": {"method": "r²SCAN", "program": "dft", "energy_above_hull_meV_per_atom": 16, "magnetic_order": "ferromagnetic", "kind_of_order_is_decided_in_this_method": false}, "notes_on_the_results": {"notes": ["By Löwdin's projections, B1's p orbital along the axis of Vzz holds 0.86 electrons, and the two across it 0.83 each on average; B2's p orbital along the axis of Vzz holds 0.87 electrons, and the two across it 0.83 each on average. These counts move charge from anions to cations, so they compare only between sites with like neighbours, and to about 0.03 electron. In our tests an imbalance of under 0.2 electron followed the gradient poorly.", "At Ca, Y, Rh1, Rh2 and Rh3, a coarser mesh of k-points may change the gradient by up to a quarter, or by 0.04 × 10²¹ V/m² where it is small.", "Where the asymmetry is near 1, Vzz's sign and axis say little.", "The remaining notes are on the crystal's structure and ground state.", "The magnetic order is undecided, since no order with opposed spins was tried. DFT often gives a metal weak moments that the real one lacks, so this one's may not be real."]}, "run_times": {"this_property": ["r²SCAN single point with electric field gradients, 2 runs (12 atoms, spin-polarised): 29 s (560 k-points) and 45 s (1,200 k-points) on 16 vCPUs (AMD EPYC).", "r²SCAN single point (12 atoms, 560 k-points, spin-polarised): 35 s on 16 vCPUs (AMD EPYC).", "Together these used 29 vCPU-minutes."]}}